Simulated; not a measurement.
{"formula": "LaGaO3", "space_group": "Pnma", "property": "the elastic constants, and the bulk, shear and Young's moduli, in a hybrid", "method": {"name": "small strains in a hybrid, starting from the crystal as relaxed in r²SCANh", "program": "dft", "run_in": "r²SCANh", "as_run": ["The DFT code strained the relaxed crystal in r²SCANh. Its stresses are corrected for a coarse k-mesh by runs of r²SCAN."], "in_general": "The crystal is strained slightly along each independent direction, in the hybrid that relaxed it and its own magnetic order. Each cell's atoms are relaxed on a coarse k-mesh, and r²SCAN's change of stress on a fine one corrects for that, except in a magnetic or correlated insulator, or where a strain nearly closes r²SCAN's gap. The moduli are Hill's means at 0 K. The DFT code relaxes the crystal and each strained cell's atoms, and gives the stresses. Our own scripts combine them and fit the constants."}, "notes": ["The DFT code strained the relaxed crystal in r²SCANh. Its stresses are corrected for a coarse k-mesh by runs of r²SCAN."], "values": {"bulk_modulus_in_GPa": 186, "shear_modulus_in_GPa": 92, "Young's_modulus_in_GPa": 238}, "structure": {"cell": {"a": 5.486, "b": 7.761, "c": 5.508}, "sites": [["La", "4c", 0.0198, 0.25, 0.4948], ["Ga", "4a", 0, 0, 0], ["O", "4c", -0.0083, 0.25, 0.9315], ["O", "8d", 0.2268, 0.5366, 0.7274]], "relaxed_in": "r²SCANh", "starting_structure": "a measured one from the Crystallography Open Database"}, "notes_on_the_results": {"notes": ["Elastic constants in GPa (atoms relaxed under strains of about 1%, x along a and y in the plane of a and b): C₁₁ = 301, C₁₂ = 110, C₁₃ = 116, C₂₂ = 279, C₂₃ = 153, C₃₃ = 346, C₄₄ = 109, C₅₅ = 77.5, C₆₆ = 98.5.", "A polycrystal, by Hill's mean: bulk modulus 186 GPa, shear modulus 92.3 GPa, Young's modulus 238 GPa, Poisson's ratio 0.29.", "Held at the hybrid's lattice and not its own, and with its atoms relaxed, r²SCAN gives a bulk modulus of 186 GPa and a shear modulus of 89.9 GPa."]}, "run_times": {"this_calculation": ["r²SCAN relaxation in a fixed cell for the elastic constants, 7 runs (20 atoms, 72 k-points): from 19 s to 51 s (both of those: 5 steps) on 16 vCPUs, summing to 3.7 min.", "r²SCANh relaxation in a fixed cell for the elastic constants, 6 runs (20 atoms, 18 k-points): from 1.9 min to 4.1 min (both of those: 4 steps) on 16 vCPUs, summing to 16 min.", "r²SCAN single point for the elastic constants, 12 runs (20 atoms): from 5 s (18 k-points) to 14 s (72 k-points) on 4 vCPUs (AMD EPYC), summing to 1.9 min.", "Together these used 5.5 vCPU-hours."]}}